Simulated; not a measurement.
{"formula": "Ba2ThS4", "space_group": "Pbam", "property": "spin–orbit splittings at the band edges", "method": {"name": "r²SCAN with spin–orbit coupling", "program": "dft", "known_error": "In our tests on 11 semiconductors with no atom heavier than tellurium, r²SCAN's split-off energies were typically 5% under the measured ones (in Carrier and Wei, arXiv:cond-mat/0403409), while its gaps are usually too narrow, and its spin splittings have had only one test against measurement (Sakano et al., arXiv:1205.3005)."}, "notes": ["The bands, and so the gap, were made self-consistent with spin–orbit coupling, with no atom moved.", "The crystal has an inversion, which with time reversal keeps every level twofold, so no band's spins are split.", "Coordinates of k are in the reciprocal axes of the conventional cell.", "The remaining notes are on the crystal's structure and ground state.", "The gap in r²SCAN+rVV10 is typically 20 to 30% too narrow, by our tests."], "structure": {"cell": {"a": 7.735, "b": 12.55, "c": 4.379}, "sites": [["Ba", "4g", 0.0788, 0.3186, 0], ["Th", "2b", 0, 0, 0.5], ["S", "4g", 0.2219, 0.0494, 0], ["S", "4h", 0.1364, 0.7992, 0.5]], "relaxed_in": "r²SCAN+rVV10", "starting_structure": "a calculated one from the Alexandria database"}, "values": {"r²SCAN_gap_without_the_coupling_eV": 2.85, "r²SCAN_gap_with_the_coupling_eV": 2.77, "valence_top_at": "zone-boundary point k = (0, 0, 0.5)", "conduction_bottom_at": "Γ", "valence_spin_splitting_meV": 0, "valence_spin_splitting_coefficient_α_eV_Å": 0, "conduction_spin_splitting_meV": 0, "conduction_spin_splitting_coefficient_α_eV_Å": 0}, "ground_state": {"method": "r²SCAN+rVV10", "program": "dft", "energy_above_hull_meV_per_atom": 14, "magnetic_order": "none"}, "notes_on_the_results": {"notes": ["Without the coupling, neither edge is a threefold level that lies clear of the other bands, so no split-off energy is given."]}, "run_times": {"this_property": ["r²SCAN single point, 2 runs (14 atoms): 5 s (30 k-points) and 12 s (135 k-points) on 4 vCPUs (AMD EPYC).", "r²SCAN single point with band energies (14 atoms, 30 k-points, bands at 49 k-points): 8 s on 16 vCPUs (Intel Xeon).", "r²SCAN single point with band energies (14 atoms, 30 k-points, bands at 9 k-points): 8 s on 4 vCPUs (AMD EPYC).", "r²SCAN+SOC single point with band energies (14 atoms, 30 k-points, with a search for the band edges over many further k-points): 26 s on 16 vCPUs (Intel Xeon).", "Together these used 11 vCPU-minutes."]}}